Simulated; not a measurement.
{"formula": "La2IrSn", "space_group": "Cmcm", "property": "orbital make-up of the electronic states", "method": {"name": "r²SCAN, with Löwdin's projections of the states", "program": "our DFT code", "known_error": "In our tests on 61 crystals, our DFT code and VASP agreed within 0.05 eV on a centre and 1 point on a share nine times in ten, but another choice of orbitals often changes a share by 10 to 60% of itself, and typically moves a centre by 0.1 eV, or by 0.3 for an early metal's d and 0.7 for a metal's p."}, "notes": ["Our DFT code projects the states on free atoms' orbitals, made orthogonal by Löwdin's method, and our own script averages over energy, so counts and shares are approximate.", "A shell's centre is the mean energy of the middle 80% of its filled states, over all its element's atoms, and its marks are the means around their 10% and 90% points. Its count includes its share of the bonds, so a formally empty shell has one too.", "Energies are from the Fermi level, and states are counted down to −12 eV, or −17 for La 5d, Sn 5s and Sn 5p. A shell may have gaps between its marks, so its centre is a mean and needn't be a level. Weight in a distant band can pull a mark far out, and the centre too.", "Densities of states are of both spins, and are converged to about 5%, except beside narrow peaks and in dips. Those at the Fermi level are averaged over about 0.1 eV, so beside a steep edge they take in its tail.", "The rest of the states lies in shells that aren't named, such as most elements' outer s, or in no orbital, as between the atoms. Most metals' empty p shells aren't projected on, so their neighbours' counts and shares take in part of that weight.", "The d shell of La is wide enough to take in part of the neighbours' states, so its weight in the filled states and at the Fermi level can be too high.", "The f shell of La is empty in the free atom, so its count is mixed in from other states, and its weight in the filled states and at the Fermi level depends much on the projection.", "These states are calculated without spin–orbit coupling, which would split Ir 5d and Sn 5p."], "values": {"filled_shells": {"La 5d": {"electrons_per_atom": 2.1, "centre_eV": -2.33, "lower_mark_eV": -4.8, "upper_mark_eV": -0.4}, "La 4f": {"electrons_per_atom": 0.2, "centre_eV": -1.99, "lower_mark_eV": -3.3, "upper_mark_eV": -0.4}, "Ir 5d": {"electrons_per_atom": 8.0, "centre_eV": -2.71, "lower_mark_eV": -3.3, "upper_mark_eV": -1.8}, "Sn 5s": {"electrons_per_atom": 1.4, "centre_eV": -7.29, "lower_mark_eV": -8.1, "upper_mark_eV": -4.1}, "Sn 5p": {"electrons_per_atom": 2.7, "centre_eV": -2.06, "lower_mark_eV": -3.8, "upper_mark_eV": -0.4}}, "states_at_the_fermi_level_per_eV_per_atom": 0.5, "mean_states_per_eV_per_atom_in_ranges_from_the_fermi_level": {"−1.5 to 0 eV": 0.6, "−0.3 to 0 eV": 0.49, "0 to 0.3 eV": 0.62, "0 to 1.5 eV": 0.79}, "shares_at_the_fermi_level_percent": {"La 5d": 48, "Sn 5p": 25, "Ir 5d": 8, "La 4f": 6, "Sn 5s": 1, "the rest": 12}, "states_at_the_fermi_level_per_eV_per_atom_of_its_element": {"La 5d": 0.48, "La 4f": 0.059, "Ir 5d": 0.16, "Sn 5s": 0.022, "Sn 5p": 0.51}}, "structure": {"cell": {"a": 4.137, "b": 15.094, "c": 7.392}, "sites": [["La", "8f", 0, 0.1408, 0.0002], ["Ir", "4c", 0, 0.3129, 0.25], ["Sn", "4c", 0, 0.4998, 0.25]], "relaxed_in": "r²SCAN", "starting_structure": "a calculated one from the Alexandria database"}, "ground_state": {"method": "r²SCAN", "program": "our DFT code", "energy_above_hull_meV_per_atom": 59, "magnetic_order": "none"}, "notes_on_the_results": {"notes": ["Within 1.5 eV of the Fermi level the density of states, per eV and atom and averaged over about 0.1 eV, is highest (1.02) at +0.50 eV. Within 1.5 eV of the Fermi level it is lowest (0.46) at −1.05 eV."]}, "run_times": {"this_property": ["Our DFT code, r²SCAN single point with density of states (8 atoms, 405 k-points, 2,601-point k-mesh for the density of states): 30 s on 16 vCPUs (AMD EPYC)."]}}